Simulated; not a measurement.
{"material": "amorphous SiO₂/largely crystalline HfO₂ with an oxide layer of 50% Nb and 50% Sc", "family": "dipole layers between amorphous silica and largely crystalline hafnia", "design": {"dopant": "Sc", "codopant": "Nb", "share": 50}, "added_cations_1e14_per_cm2": {"Nb": 3.63, "Sc": 3.63}, "method": "Learned potentials made this structure. NEP89 quenched the two films, and PET-MAD relaxed them, and then, with every mass set to 25 u, melted the middle of the stack at 5000 K, held it at 3200 K for 4.5 ps, cooled it to 1400 K in 9 ps and then to 100 K, and relaxed it. r²SCAN at 500 eV (PAW, Γ point, dipole correction) then relaxed it for up to 12 steps, towards 0.12 eV/Å. Atoms tagged 0 stayed where the potentials put them, and those tagged 2 moved as one body. The undoped stacks' and crystalline oxides' values were calculated beforehand in the DFT code, with the same PAW files. A threshold shift is the vacuum step of a blank, which is the same stack with a layer of HfO₂, less this stack's.", "check_against_measurements": "This method missed its check: for six elements, differences between mean shifts were 0.32 V off, where 0.25 was allowed and predicting no change gives 0.44. That supports a large change's direction, and not its size. The other quantities are unchecked. No measured shift was compared for Nb. Measured with Sc alone, in other stacks: −0.05 V for a whole film of its oxide, with fixed charge taken out (Adachi et al., ECS Transactions 11(4), 157, 2007).", "limits": "There is no silicon channel, gate metal or fixed charge, and the layer was put at the interface by hand. The potentials have no explicit long-range electrostatics. PET-MAD's energies favour large dipoles more than r²SCAN's do, so it probably exaggerates differences between layers. The slab's free faces can set its gap. The melt's height is fixed by an assumed volume for each oxide, which the added thickness mostly repeats.", "note": "This is one small glass. Its step scatters from glass to glass by 0.6 to 1.2 V, depending on the layer, so only the mean of many is a prediction. A state's shares are as the DFT code divides it among the atoms, and another division would give other shares.", "zero_of_the_shifts": "The blank only adds HfO₂ to HfO₂, which should shift nothing, yet its vacuum step lies 0.26 ± 0.05 V from that of the stack with no layer, for an unknown cause. So the zero of these shifts is unsure by about that much, and those from the blank were mostly more negative than the measured ones. This layer's mean shift is negative from the blank and positive from the stack with no layer, so the calculation doesn't show which way it moves a threshold.", "threshold_shift_of_all_cells_V": {"mean": -0.1, "standard_error": 0.065, "cells": 128, "mean_from_the_stack_with_no_layer": 0.164}, "r2SCAN": {"vacuum_step_hafnia_less_silica_eV": -1.077, "slab_gap_eV": 2.976, "highest_filled_state_shares": {"Si": 0.0, "O": 0.93, "Hf": 0.04, "Sc": 0.02, "Nb": 0.01}, "lowest_empty_state_shares": {"Si": 0.0, "O": 0.3, "Hf": 0.03, "Sc": 0.01, "Nb": 0.65}, "threshold_shift_V": -0.84, "largest_force_left_eV_per_angstrom": 0.09, "dopants": {"Nb": {"effective_coordination_number": 4.47, "oxygen_bond_angstrom": 1.906, "share_of_its_oxygens_on_Si": 0.28, "share_of_its_oxygens_on_Hf": 0.61}, "Sc": {"effective_coordination_number": 4.47, "oxygen_bond_angstrom": 2.053, "share_of_its_oxygens_on_Si": 0.56, "share_of_its_oxygens_on_Hf": 0.31}}, "Si_O_Si_bridges": 42, "oxygens_on_one_Si": 12, "O_O_bonds": 0}, "structure_from_the_learned_potentials": {"cell_angstrom": [10.5, 10.5, 29.0], "elements": "Si Si O O Si O Si O O O O O Si O O O Si O O O O Si O O Si O O O O O Si O O O O O O Si O O Si O O O Si O O O O O O Si O Si O O O Si O Si Si O Si Si Si Si Si O Si O Si O O O O Hf O Hf O O Hf O O Hf Hf Hf O Hf Hf O Hf O O O O O O O O Hf Hf O O O Hf Hf O Hf O O O O O Hf O O Hf Hf O O O Hf O O O O O Hf O O O Hf Hf O O O O Hf Hf Hf O O O O O Sc Sc O O O Nb O O O O Nb O Nb O O Nb O O Sc O O Sc O", "tags": "111011001010100101001111001110011000111011100111001000000111101000000110222122221111121121111222212122212212221121122211112111211122212211212121111111111111111111111111", "positions_angstrom": [[10.299, 8.694, 10.874], [0.937, 4.012, 11.623], [9.628, 7.596, 9.902], [8.092, 8.083, 7.686], [0.202, 2.769, 9.003], [7.001, 7.641, 19.284], [3.524, 4.917, 7.711], [3.116, 3.634, 6.767], [2.562, 0.897, 12.77], [4.098, 6.416, 5.219], [4.688, 1.899, 11.839], [0.769, 2.7, 5.79], [2.821, 8.738, 10.644], [2.774, 8.664, 6.189], [2.64, 6.227, 7.352], [7.567, 1.396, 9.699], [5.498, 5.743, 5.852], [0.43, 3.975, 10.063], [1.29, 6.825, 5.264], [4.812, 10.078, 5.783], [4.05, 9.874, 10.622], [4.212, 6.153, 10.21], [3.33, 7.465, 9.803], [2.767, 1.457, 10.175], [6.309, 0.128, 5.978], [5.06, 5.32, 7.358], [4.152, 6.119, 11.851], [0.982, 5.563, 12.085], [3.563, 4.89, 9.361], [6.863, 2.955, 7.421], [2.055, 2.389, 6.746], [5.101, 1.679, 9.132], [2.856, 8.421, 12.239], [10.346, 6.828, 7.605], [1.585, 2.335, 8.305], [8.13, 5.674, 8.699], [8.784, 2.364, 14.543], [8.865, 0.947, 10.576], [9.178, 9.9, 10.819], [6.619, 6.899, 5.796], [9.593, 1.97, 13.242], [10.173, 1.536, 9.885], [7.807, 6.255, 11.428], [3.594, 10.123, 8.219], [2.75, 7.057, 5.958], [6.838, 4.009, 10.469], [5.766, 6.342, 9.807], [7.839, 8.157, 13.463], [6.418, 1.572, 5.218], [9.166, 7.465, 5.364], [8.415, 1.698, 11.98], [3.431, 10.082, 6.612], [10.021, 4.987, 5.853], [7.791, 7.989, 6.078], [2.642, 0.963, 6.248], [6.151, 4.342, 5.244], [6.517, 0.387, 7.563], [3.775, 7.253, 12.98], [1.285, 9.13, 10.29], [3.931, 0.597, 9.487], [3.068, 1.963, 11.707], [9.66, 3.036, 7.774], [7.157, 5.533, 10.092], [9.029, 7.041, 8.525], [10.364, 6.546, 5.994], [6.956, 3.012, 5.788], [6.589, 1.735, 8.448], [8.534, 3.008, 5.391], [9.867, 3.431, 6.199], [2.43, 3.442, 11.804], [7.826, 6.595, 13.023], [7.341, 9.453, 5.525], [5.857, 7.357, 23.775], [8.25, 9.106, 21.768], [3.05, 0.356, 23.723], [5.376, 3.883, 18.009], [5.528, 2.107, 21.964], [9.666, 0.353, 22.254], [5.857, 0.357, 23.776], [3.0, 9.107, 21.766], [2.693, 5.773, 16.088], [8.162, 10.224, 15.056], [1.638, 3.857, 19.619], [2.831, 2.306, 19.686], [7.013, 1.479, 15.097], [7.001, 9.106, 23.353], [0.655, 8.227, 14.946], [8.28, 2.014, 19.626], [4.415, 7.356, 22.249], [1.682, 8.961, 17.986], [3.06, 8.94, 19.619], [0.897, 5.382, 15.129], [6.141, 0.473, 16.612], [5.528, 5.606, 21.963], [2.999, 2.108, 21.766], [0.608, 0.353, 23.779], [2.999, 5.61, 21.767], [1.497, 0.851, 19.116], [8.298, 3.857, 23.728], [8.202, 5.711, 19.592], [1.753, 5.604, 23.354], [5.857, 3.858, 23.777], [0.278, 9.105, 21.966], [4.037, 2.19, 18.046], [7.002, 5.606, 23.354], [1.753, 2.104, 23.354], [9.358, 1.675, 17.921], [7.002, 2.105, 23.354], [0.607, 3.854, 23.782], [3.048, 3.856, 23.722], [3.245, 10.034, 15.036], [9.453, 7.386, 20.188], [8.249, 2.107, 21.769], [5.521, 7.178, 17.97], [4.92, 8.206, 13.59], [3.049, 7.357, 23.725], [9.665, 7.354, 22.254], [4.416, 3.857, 22.25], [3.994, 0.363, 20.114], [8.997, 3.853, 20.061], [6.507, 2.462, 18.896], [2.7, 5.531, 19.585], [0.277, 5.604, 21.967], [6.966, 0.137, 19.537], [9.241, 6.047, 13.67], [1.635, 7.312, 19.955], [0.277, 2.105, 21.969], [5.372, 0.573, 18.367], [4.197, 3.91, 20.082], [5.914, 5.55, 16.536], [0.609, 7.354, 23.779], [1.754, 9.103, 23.353], [9.665, 3.854, 22.255], [9.49, 0.341, 20.143], [8.298, 7.357, 23.728], [8.298, 0.355, 23.726], [4.553, 9.15, 18.266], [8.217, 9.126, 19.703], [4.417, 0.358, 22.251], [0.231, 7.325, 18.49], [5.528, 9.107, 21.963], [6.386, 5.283, 18.987], [8.249, 5.608, 21.769], [3.948, 4.474, 15.074], [5.867, 0.322, 13.893], [6.504, 8.991, 14.854], [9.581, 9.404, 13.989], [6.401, 8.08, 16.54], [9.286, 6.048, 18.033], [10.446, 3.188, 12.595], [2.054, 9.106, 15.969], [9.579, 9.109, 18.142], [3.257, 7.644, 16.36], [10.302, 0.545, 13.268], [6.34, 3.088, 13.727], [0.095, 0.31, 18.028], [6.272, 3.124, 16.249], [0.574, 6.462, 13.704], [6.586, 5.833, 13.761], [4.183, 7.276, 19.991], [5.789, 4.544, 14.952], [2.716, 6.622, 14.022], [0.783, 0.156, 16.307], [6.466, 2.642, 11.808], [1.508, 5.969, 17.746], [3.887, 5.394, 17.877], [4.11, 10.264, 13.162], [10.44, 8.179, 12.399]]}, "structure_after_r2SCAN": {"cell_angstrom": [10.5, 10.5, 29.0], "elements": "Si Si O O Si O Si O O O O O Si O O O Si O O O O Si O O Si O O O O O Si O O O O O O Si O O Si O O O Si O O O O O O Si O Si O O O Si O Si Si O Si Si Si Si Si O Si O Si O O O O Hf O Hf O O Hf O O Hf Hf Hf O Hf Hf O Hf O O O O O O O O Hf Hf O O O Hf Hf O Hf O O O O O Hf O O Hf Hf O O O Hf O O O O O Hf O O O Hf Hf O O O O Hf Hf Hf O O O O O Sc Sc O O O Nb O O O O Nb O Nb O O Nb O O Sc O O Sc O", "tags": "111011001010100101001111001110011000111011100111001000000111101000000110222122221111121121111222212122212212221121122211112111211122212211212121111111111111111111111111", "positions_angstrom": [[10.301, 8.641, 10.895], [0.962, 3.931, 11.617], [9.64, 7.558, 9.903], [8.092, 8.083, 7.686], [0.189, 2.713, 8.993], [6.978, 7.264, 19.217], [3.524, 4.917, 7.711], [3.116, 3.634, 6.767], [2.618, 0.853, 12.8], [4.098, 6.416, 5.219], [4.71, 1.84, 11.786], [0.769, 2.7, 5.79], [2.821, 8.704, 10.642], [2.774, 8.664, 6.189], [2.64, 6.227, 7.352], [7.542, 1.35, 9.717], [5.498, 5.743, 5.852], [0.393, 3.879, 10.085], [1.29, 6.825, 5.264], [4.812, 10.078, 5.783], [4.059, 9.834, 10.613], [4.206, 6.124, 10.195], [3.331, 7.439, 9.792], [2.749, 1.4, 10.186], [6.309, 0.128, 5.978], [5.06, 5.32, 7.358], [4.154, 6.061, 11.829], [0.994, 5.498, 12.011], [3.551, 4.861, 9.353], [6.863, 2.955, 7.421], [2.055, 2.389, 6.746], [5.092, 1.673, 9.118], [2.889, 8.372, 12.231], [10.346, 6.828, 7.605], [1.585, 2.335, 8.305], [8.13, 5.674, 8.699], [8.829, 2.225, 14.523], [8.878, 0.876, 10.546], [9.161, 9.831, 10.814], [6.619, 6.899, 5.796], [9.645, 1.86, 13.219], [10.161, 1.421, 9.784], [7.78, 6.236, 11.399], [3.594, 10.123, 8.219], [2.75, 7.057, 5.958], [6.842, 3.974, 10.41], [5.754, 6.314, 9.78], [7.866, 8.052, 13.501], [6.418, 1.572, 5.218], [9.166, 7.465, 5.364], [8.486, 1.663, 11.937], [3.431, 10.082, 6.612], [10.021, 4.987, 5.853], [7.791, 7.989, 6.078], [2.642, 0.963, 6.248], [6.151, 4.342, 5.244], [6.517, 0.387, 7.563], [3.783, 7.181, 12.969], [1.284, 9.1, 10.313], [3.936, 0.575, 9.498], [3.093, 1.909, 11.713], [9.66, 3.036, 7.774], [7.146, 5.509, 10.067], [9.029, 7.041, 8.525], [10.364, 6.546, 5.994], [6.956, 3.012, 5.788], [6.589, 1.735, 8.448], [8.534, 3.008, 5.391], [9.867, 3.431, 6.199], [2.465, 3.392, 11.793], [7.811, 6.516, 13.003], [7.341, 9.453, 5.525], [5.822, 7.018, 23.602], [8.214, 8.767, 21.595], [3.014, 0.017, 23.55], [5.329, 3.557, 17.888], [5.493, 1.768, 21.791], [9.631, 0.014, 22.08], [5.821, 0.018, 23.602], [2.965, 8.769, 21.593], [2.71, 5.512, 15.947], [8.207, 10.092, 15.09], [1.61, 3.552, 19.477], [2.785, 1.978, 19.515], [7.056, 1.313, 15.006], [6.966, 8.767, 23.18], [0.619, 7.934, 14.947], [8.235, 1.675, 19.454], [4.38, 7.018, 22.076], [1.656, 8.724, 17.861], [3.048, 8.6, 19.462], [0.942, 5.08, 14.964], [6.055, 0.142, 16.396], [5.493, 5.267, 21.79], [2.964, 1.769, 21.593], [0.572, 0.014, 23.606], [2.964, 5.271, 21.593], [1.386, 0.663, 18.855], [8.262, 3.519, 23.554], [8.198, 5.368, 19.427], [1.718, 5.265, 23.18], [5.821, 3.519, 23.604], [0.242, 8.766, 21.792], [3.995, 1.855, 17.878], [6.967, 5.267, 23.181], [1.717, 1.765, 23.18], [9.221, 1.334, 17.699], [6.966, 1.767, 23.181], [0.572, 3.516, 23.608], [3.013, 3.517, 23.548], [3.266, 9.831, 15.008], [9.453, 7.056, 20.011], [8.214, 1.769, 21.596], [5.524, 6.864, 17.862], [4.938, 8.098, 13.599], [3.014, 7.018, 23.552], [9.63, 7.015, 22.081], [4.381, 3.519, 22.076], [3.922, 0.038, 19.932], [8.978, 3.501, 19.89], [6.459, 2.099, 18.729], [2.664, 5.21, 19.417], [0.242, 5.266, 21.794], [6.935, -0.218, 19.338], [9.206, 5.88, 13.612], [1.611, 6.996, 19.778], [0.241, 1.766, 21.795], [5.335, 0.252, 18.185], [4.17, 3.573, 19.906], [5.934, 5.308, 16.427], [0.574, 7.015, 23.605], [1.718, 8.764, 23.179], [9.63, 3.515, 22.081], [9.462, 0.006, 19.954], [8.263, 7.018, 23.555], [8.263, 0.016, 23.553], [4.547, 8.824, 18.138], [8.185, 8.782, 19.527], [4.381, 0.019, 22.077], [0.194, 7.016, 18.309], [5.492, 8.768, 21.79], [6.39, 4.908, 18.855], [8.214, 5.27, 21.595], [3.981, 4.297, 14.864], [5.96, 0.197, 13.744], [6.511, 8.882, 14.914], [9.635, 9.294, 14.038], [6.48, 7.827, 16.524], [9.266, 5.731, 17.856], [10.517, 3.089, 12.616], [2.098, 8.821, 15.879], [9.531, 8.776, 17.953], [3.288, 7.372, 16.326], [10.319, 0.418, 13.215], [6.457, 2.945, 13.62], [0.003, 0.013, 17.817], [6.214, 2.868, 16.123], [0.531, 6.282, 13.673], [6.566, 5.718, 13.696], [4.164, 6.931, 19.828], [5.82, 4.36, 14.828], [2.699, 6.556, 13.987], [0.686, -0.198, 16.098], [6.512, 2.541, 11.7], [1.496, 5.674, 17.578], [3.868, 5.068, 17.718], [4.158, 10.175, 13.128], [10.446, 8.091, 12.402]]}, "run_times": ["melt and quench of 2 cells with the learned potential PET-MAD, 64 runs (168 atoms): 2,104 to 5,550 s each on 4 vCPUs (AMD EPYC, Intel Xeon).", "r²SCAN relaxation, 128 runs (168 atoms): 101 to 1,248 s each on 16 vCPUs (AMD EPYC, Intel Xeon).", "HSE06 single point, 4 runs (168 atoms): 422 to 907 s each on 16 vCPUs (AMD EPYC, Intel Xeon)."]}